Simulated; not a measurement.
{"material": "amorphous Sc₀.₇Hf₀.₃O₁.₆₅ on Si", "family": "amorphous insulators on silicon, germanium and other cubic channels", "design": {"channel": "Si", "host": "Sc", "guest": "Hf", "share": 0.3, "nitrogen": 0}, "what": "one periodic stack of partly crystallised Sc₀.₇Hf₀.₃O₁.₆₅ and Si(001), with two interfaces", "formula": "Hf13Sc30O87Si88", "method": "A stack is periodic, with two abrupt interfaces on Si(001), and has no native oxide, interlayer, hydrogen or fixed charge. The insulator has just enough extra anions to take the electrons of the faces' cut bonds. The insulator was melted and quenched between the faces by the learned potential PET-MAD, with every mass set to 25 u, under restraints that keep the channel whole, its back bonds free of anions, the anions apart and the film unpolarised. Then r²SCAN relaxed it for up to about eight steps at one k-point, with the channel's inner planes held, and lined up the two sides by the potentials at their atoms. The insulator's edges are medians over 6 cells of the glass alone, which PET-MAD quenched and r²SCAN relaxed. They are from PBE0 with 1/ε∞ of exact exchange, in one snapshot of PET-MAD's zero-point and 300 K vibrations. The channel's edges are HSE06's at r²SCAN's lattice, with the valence edge raised as spin–orbit coupling raises r²SCAN's. The code is our DFT code, but for the channel's lattice and spin–orbit shift and the glass's ε∞, which are VASP's.", "check_against_measurements": {"summary": "This method failed its check, against internal photoemission from one group on 12 channels and photoemission from seven groups on silicon. Between channels, a change in the insulator's conduction edge over the channel's valence edge was 0.68 eV off (root mean square), where 0.5 was allowed and predicting no change gives 0.70. A change of insulator was 0.69 eV off for electrons, against 0.64, and 0.87 for holes, against 0.92. Without silica, both were about twice as far off as predicting no change. Against internal photoemission, the conduction edges of insulators other than silica lay 0.5 eV too low on silicon, on average, and 0.5 eV too high on germanium. Barriers for holes were 0.7 eV too high on average, and Al₂O₃'s and HfO₂'s on silicon 0.9 to 2.3 eV too high. Nine of the alloy channels weren't compared, SiGe among them. The channel's gap, which the barrier for electrons subtracts, is unchecked, as are the density, the permittivity and the bonds.", "properties": {}}, "caveats": ["The potential feels no long-range field, and it sets where the ions near the interface end up, and so the interface's dipole. Melting eight pairs again in r²SCAN moved their mean barriers by up to 0.7 eV, and the standard errors leave that out.", "A stack has a gap if r²SCAN gives it over 0.3 eV at its one k-point. The others are averaged in, and the mean is unsound if they are the majority.", "By our own rule, a cell is partly crystallised if its cations' strongest Bragg peak is over half a perfect crystal's. Glassy ones have 0.15 to 0.4 of it, and some lie between.", "The hybrid's gaps of these glasses can miss those of real films by about 2 eV either way. Silica's is 9.9 eV against a measured 8.9 (Afanas'ev and Stesmans, 2000)."], "against_photoemission": "This very pair wasn't compared. In the check's Sc₂O₃ on Si, the insulator's conduction edge over the channel's valence edge is 0.33 eV below one group's measured value, and the barrier for holes is 0.51 eV above what follows from that group's gap of the insulator. This design may miss by another amount.", "this_stack": {"electron_barrier_ev": 1.133, "hole_barrier_ev": 3.715, "r2scan_gap_at_one_k_point_ev": 1.243}, "mean_of_all_stacks": {"electron_barrier_ev": 1.392, "hole_barrier_ev": 3.458, "percent_with_a_gap": 100.0}, "partly_crystallised": true, "strongest_bragg_peak_of_the_cations": 0.616, "mean_atom_of_the_channel_faces": {"bonds_to_insulator_anions": 2.0, "bonds_to_insulator_cations": 0.0, "bonds_along_the_face": 0.0, "share_with_under_four_bonds": 0.0}, "largest_force_left_ev_angstrom": 0.099, "quench_ps": 13.8, "structure_from_learned_potential": {"lattice_angstrom": [[10.88, 0.0, 0.0], [0.0, 10.88, 0.0], [0.0, 0.0, 30.921]], "sites_fractional": [["Si", 0.981, 0.982, 0.4456], ["Si", 0.2728, 0.2705, 0.4351], ["Si", 0.9821, 0.4759, 0.4398], ["Si", 0.2645, 0.7775, 0.4428], ["Si", 0.4809, 0.9815, 0.4447], ["Si", 0.7704, 0.2707, 0.4428], ["Si", 0.4674, 0.4839, 0.4409], ["Si", 0.7883, 0.7582, 0.4465], ["Si", 0.1252, 0.3748, 0.3942], ["Si", 0.3837, 0.123, 0.3963], ["Si", 0.1238, 0.8819, 0.3981], ["Si", 0.3676, 0.6298, 0.3974], ["Si", 0.62, 0.3749, 0.3997], ["Si", 0.8747, 0.124, 0.3995], ["Si", 0.6293, 0.8681, 0.4033], ["Si", 0.881, 0.6236, 0.3967], ["Si", 0.9983, 0.246, 0.3526], ["Si", 0.25, 0.0029, 0.3528], ["Si", 0.0038, 0.7518, 0.3529], ["Si", 0.2483, 0.5038, 0.3517], ["Si", 0.5039, 0.2505, 0.3523], ["Si", 0.7478, 0.998, 0.3552], ["Si", 0.5026, 0.7503, 0.3545], ["Si", 0.747, 0.5004, 0.3539], ["Si", 0.125, 0.125, 0.3079], ["Si", 0.375, 0.375, 0.3079], ["Si", 0.125, 0.625, 0.3079], ["Si", 0.375, 0.875, 0.3079], ["Si", 0.625, 0.125, 0.3079], ["Si", 0.875, 0.375, 0.3079], ["Si", 0.625, 0.625, 0.3079], ["Si", 0.875, 0.875, 0.3079], ["Si", 0.0, 0.0, 0.2639], ["Si", 0.25, 0.25, 0.2639], ["Si", 0.0, 0.5, 0.2639], ["Si", 0.25, 0.75, 0.2639], ["Si", 0.5, 0.0, 0.2639], ["Si", 0.75, 0.25, 0.2639], ["Si", 0.5, 0.5, 0.2639], ["Si", 0.75, 0.75, 0.2639], ["Si", 0.125, 0.375, 0.2199], ["Si", 0.375, 0.125, 0.2199], ["Si", 0.125, 0.875, 0.2199], ["Si", 0.375, 0.625, 0.2199], ["Si", 0.625, 0.375, 0.2199], ["Si", 0.875, 0.125, 0.2199], ["Si", 0.625, 0.875, 0.2199], ["Si", 0.875, 0.625, 0.2199], ["Si", 0.0, 0.25, 0.1759], ["Si", 0.25, 0.0, 0.1759], ["Si", 0.0, 0.75, 0.1759], ["Si", 0.25, 0.5, 0.1759], ["Si", 0.5, 0.25, 0.1759], ["Si", 0.75, 0.0, 0.1759], ["Si", 0.5, 0.75, 0.1759], ["Si", 0.75, 0.5, 0.1759], ["Si", 0.125, 0.125, 0.1319], ["Si", 0.375, 0.375, 0.1319], ["Si", 0.125, 0.625, 0.1319], ["Si", 0.375, 0.875, 0.1319], ["Si", 0.625, 0.125, 0.1319], ["Si", 0.875, 0.375, 0.1319], ["Si", 0.625, 0.625, 0.1319], ["Si", 0.875, 0.875, 0.1319], ["Si", 0.0003, 0.0014, 0.0867], ["Si", 0.2476, 0.2503, 0.0879], ["Si", 0.0046, 0.4994, 0.0877], ["Si", 0.2488, 0.7489, 0.0864], ["Si", 0.5062, 0.9977, 0.0873], ["Si", 0.7452, 0.2501, 0.0872], ["Si", 0.4976, 0.5059, 0.0872], ["Si", 0.7475, 0.7503, 0.0873], ["Si", 0.1226, 0.3711, 0.0414], ["Si", 0.3788, 0.1267, 0.0468], ["Si", 0.1267, 0.8758, 0.0421], ["Si", 0.3755, 0.6283, 0.0397], ["Si", 0.6226, 0.3829, 0.0439], ["Si", 0.8681, 0.1218, 0.0428], ["Si", 0.627, 0.8726, 0.0396], ["Si", 0.8807, 0.6292, 0.046], ["Si", 0.9634, 0.2721, 0.0], ["Si", 0.2711, 0.9915, 0.0019], ["Si", 0.9859, 0.7632, 0.9983], ["Si", 0.2711, 0.4757, 0.9987], ["Si", 0.4822, 0.2685, 0.0023], ["Si", 0.7775, 0.9714, 0.9953], ["Si", 0.4735, 0.7807, 0.9939], ["Si", 0.7705, 0.493, 0.0031], ["O", 0.7411, 0.4334, 0.8212], ["O", 0.7242, 0.0138, 0.9493], ["Hf", 0.8628, 0.5834, 0.8325], ["O", 0.4665, 0.0622, 0.794], ["Sc", 0.9401, 0.5909, 0.5391], ["Hf", 0.3726, 0.1029, 0.8514], ["O", 0.0847, 0.4865, 0.573], ["O", 0.3146, 0.8014, 0.6977], ["O", 0.2101, 0.4407, 0.7844], ["O", 0.2917, 0.2764, 0.5517], ["Sc", 0.1748, 0.3884, 0.5183], ["Sc", 0.1053, 0.0612, 0.8207], ["O", 0.4994, 0.799, 0.543], ["Sc", 0.1217, 0.1523, 0.9174], ["Sc", 0.6272, 0.6216, 0.9137], ["O", 0.5239, 0.4767, 0.9036], ["Sc", 0.3318, 0.8759, 0.7605], ["Sc", 0.6151, 0.1127, 0.914], ["O", 0.2116, 0.2957, 0.892], ["Sc", 0.5955, 0.3641, 0.8599], ["O", 0.7677, 0.5509, 0.655], ["Sc", 0.1767, 0.7999, 0.5459], ["Sc", 0.921, 0.0963, 0.6402], ["O", 0.5665, 0.0271, 0.6965], ["Sc", 0.1087, 0.3974, 0.7302], ["Sc", 0.8747, 0.2433, 0.7324], ["O", 0.28, 0.6779, 0.5812], ["O", 0.871, 0.3799, 0.4518], ["O", 0.2021, 0.7356, 0.4881], ["Sc", 0.603, 0.6622, 0.5211], ["Hf", 0.6735, 0.1929, 0.5497], ["O", 0.7791, 0.4045, 0.7301], ["O", 0.3739, 0.8771, 0.4556], ["O", 0.2419, 0.6915, 0.7735], ["O", 0.4555, 0.2454, 0.878], ["O", 0.0379, 0.5209, 0.4868], ["O", 0.2426, 0.9715, 0.5414], ["Sc", 0.6048, 0.4245, 0.7599], ["Hf", 0.1531, 0.6867, 0.71], ["O", 0.235, 0.519, 0.9489], ["O", 0.3852, 0.9002, 0.6089], ["O", 0.4648, 0.6993, 0.8392], ["Hf", 0.4045, 0.9696, 0.6683], ["O", 0.2083, 0.5176, 0.6893], ["Sc", 0.4288, 0.9704, 0.5454], ["O", 0.3488, 0.1337, 0.6399], ["O", 0.3562, 0.3864, 0.4568], ["O", 0.2464, 0.7684, 0.8976], ["O", 0.9931, 0.2172, 0.9537], ["O", 0.6493, 0.6165, 0.7429], ["O", 0.2227, 0.9154, 0.8088], ["O", 0.9719, 0.4332, 0.8509], ["O", 0.5101, 0.7422, 0.9429], ["O", 0.5893, 0.6096, 0.5826], ["O", 0.5208, 0.3681, 0.6426], ["Sc", 0.1376, 0.1251, 0.5291], ["Sc", 0.4155, 0.8124, 0.888], ["Hf", 0.4518, 0.7257, 0.6049], ["O", 0.0101, 0.2566, 0.6854], ["O", 0.5451, 0.2051, 0.9615], ["O", 0.3152, 0.0313, 0.7227], ["Sc", 0.8834, 0.8926, 0.7504], ["O", 0.5504, 0.8072, 0.6599], ["Hf", 0.6236, 0.0829, 0.7579], ["O", 0.7271, 0.5623, 0.9596], ["O", 0.8822, 0.8716, 0.4558], ["O", 0.0027, 0.2928, 0.7772], ["O", 0.0424, 0.9584, 0.6444], ["O", 0.4884, 0.4322, 0.8127], ["Hf", 0.1389, 0.6358, 0.9052], ["O", 0.5197, 0.5497, 0.4836], ["O", 0.5177, 0.0368, 0.4915], ["Sc", 0.3804, 0.428, 0.6816], ["O", 0.2138, 0.044, 0.8749], ["O", 0.5268, 0.1086, 0.5763], ["O", 0.052, 0.8133, 0.7399], ["O", 0.4333, 0.5191, 0.7387], ["Hf", 0.8212, 0.5854, 0.7137], ["O", 0.7241, 0.6699, 0.8602], ["Sc", 0.0899, 0.7894, 0.8046], ["O", 0.2464, 0.1933, 0.8069], ["Sc", 0.6379, 0.7461, 0.7945], ["O", 0.8384, 0.7851, 0.6902], ["O", 0.2027, 0.2205, 0.4773], ["O", 0.3715, 0.8885, 0.9834], ["Sc", 0.3515, 0.4014, 0.9098], ["O", 0.4915, 0.7924, 0.7591], ["O", 0.8836, 0.8676, 0.9849], ["Hf", 0.1308, 0.3492, 0.8348], ["O", 0.7722, 0.6892, 0.4943], ["O", 0.0038, 0.558, 0.727], ["O", 0.7029, 0.9121, 0.7712], ["O", 0.0856, 0.6915, 0.6492], ["O", 0.4095, 0.5987, 0.6517], ["O", 0.532, 0.2539, 0.7441], ["Sc", 0.9566, 0.3311, 0.5805], ["O", 0.3747, 0.3677, 0.9812], ["Sc", 0.3549, 0.1902, 0.7522], ["Sc", 0.8546, 0.2725, 0.8342], ["O", 0.8452, 0.6934, 0.7815], ["O", 0.809, 0.9433, 0.6223], ["O", 0.4853, 0.9862, 0.8842], ["O", 0.2531, 0.5128, 0.862], ["O", 0.0313, 0.2852, 0.5273], ["O", 0.2742, 0.3709, 0.628], ["O", 0.8676, 0.3847, 0.9908], ["O", 0.7158, 0.2267, 0.8754], ["O", 0.7623, 0.1823, 0.7829], ["Sc", 0.4872, 0.6821, 0.7072], ["O", 0.5821, 0.3387, 0.563], ["O", 0.9964, 0.7544, 0.5685], ["O", 0.8276, 0.0561, 0.7062], ["O", 0.0392, 0.695, 0.9553], ["O", 0.0604, 0.1819, 0.6043], ["O", 0.8304, 0.4734, 0.568], ["Sc", 0.7051, 0.9135, 0.6727], ["O", 0.0233, 0.674, 0.8537], ["O", 0.809, 0.2088, 0.5934], ["O", 0.9744, 0.9394, 0.8048], ["O", 0.0292, 0.0263, 0.4921], ["O", 0.2142, 0.071, 0.9639], ["O", 0.0164, 0.1897, 0.8559], ["Hf", 0.9527, 0.8139, 0.631], ["Sc", 0.1994, 0.5528, 0.6204], ["Sc", 0.6693, 0.4657, 0.6097], ["O", 0.2604, 0.2905, 0.7104], ["Hf", 0.4238, 0.2662, 0.597], ["O", 0.7285, 0.2179, 0.4897], ["Sc", 0.1835, 0.22, 0.6523], ["Hf", 0.353, 0.5585, 0.8037]]}, "structure_after_r2scan": {"lattice_angstrom": [[10.88, 0.0, 0.0], [0.0, 10.88, 0.0], [0.0, 0.0, 30.921]], "sites_fractional": [["Si", 0.9839, 0.9731, 0.4415], ["Si", 0.279, 0.27, 0.4317], ["Si", 0.9901, 0.4667, 0.4373], ["Si", 0.2733, 0.7781, 0.4425], ["Si", 0.4917, 0.9795, 0.4456], ["Si", 0.7744, 0.2681, 0.4386], ["Si", 0.4742, 0.4805, 0.4386], ["Si", 0.7929, 0.7504, 0.4448], ["Si", 0.131, 0.3709, 0.3911], ["Si", 0.3909, 0.119, 0.3966], ["Si", 0.1304, 0.8772, 0.3969], ["Si", 0.3728, 0.6293, 0.3975], ["Si", 0.6249, 0.3744, 0.3976], ["Si", 0.8786, 0.12, 0.3978], ["Si", 0.633, 0.8625, 0.4035], ["Si", 0.8881, 0.6189, 0.3959], ["Si", 0.9985, 0.2448, 0.3512], ["Si", 0.2529, 0.0033, 0.3525], ["Si", 0.0059, 0.7512, 0.352], ["Si", 0.2511, 0.5063, 0.351], ["Si", 0.505, 0.2504, 0.3516], ["Si", 0.7481, 0.9961, 0.3546], ["Si", 0.5033, 0.7507, 0.3539], ["Si", 0.7499, 0.5011, 0.3528], ["Si", 0.125, 0.125, 0.3079], ["Si", 0.375, 0.375, 0.3079], ["Si", 0.125, 0.625, 0.3079], ["Si", 0.375, 0.875, 0.3079], ["Si", 0.625, 0.125, 0.3079], ["Si", 0.875, 0.375, 0.3079], ["Si", 0.625, 0.625, 0.3079], ["Si", 0.875, 0.875, 0.3079], ["Si", 0.0, 0.0, 0.2639], ["Si", 0.25, 0.25, 0.2639], ["Si", 0.0, 0.5, 0.2639], ["Si", 0.25, 0.75, 0.2639], ["Si", 0.5, 0.0, 0.2639], ["Si", 0.75, 0.25, 0.2639], ["Si", 0.5, 0.5, 0.2639], ["Si", 0.75, 0.75, 0.2639], ["Si", 0.125, 0.375, 0.2199], ["Si", 0.375, 0.125, 0.2199], ["Si", 0.125, 0.875, 0.2199], ["Si", 0.375, 0.625, 0.2199], ["Si", 0.625, 0.375, 0.2199], ["Si", 0.875, 0.125, 0.2199], ["Si", 0.625, 0.875, 0.2199], ["Si", 0.875, 0.625, 0.2199], ["Si", 0.0, 0.25, 0.1759], ["Si", 0.25, 0.0, 0.1759], ["Si", 0.0, 0.75, 0.1759], ["Si", 0.25, 0.5, 0.1759], ["Si", 0.5, 0.25, 0.1759], ["Si", 0.75, 0.0, 0.1759], ["Si", 0.5, 0.75, 0.1759], ["Si", 0.75, 0.5, 0.1759], ["Si", 0.125, 0.125, 0.1319], ["Si", 0.375, 0.375, 0.1319], ["Si", 0.125, 0.625, 0.1319], ["Si", 0.375, 0.875, 0.1319], ["Si", 0.625, 0.125, 0.1319], ["Si", 0.875, 0.375, 0.1319], ["Si", 0.625, 0.625, 0.1319], ["Si", 0.875, 0.875, 0.1319], ["Si", 0.9988, 0.0029, 0.0864], ["Si", 0.2456, 0.2512, 0.0875], ["Si", 0.9977, 0.5038, 0.0875], ["Si", 0.2451, 0.7517, 0.0876], ["Si", 0.5024, 0.0012, 0.0879], ["Si", 0.744, 0.2518, 0.0867], ["Si", 0.4993, 0.5028, 0.0873], ["Si", 0.7456, 0.7509, 0.0878], ["Si", 0.1148, 0.3736, 0.0426], ["Si", 0.3748, 0.1253, 0.0454], ["Si", 0.1209, 0.8732, 0.0417], ["Si", 0.3716, 0.6281, 0.0433], ["Si", 0.621, 0.3813, 0.0411], ["Si", 0.8671, 0.1253, 0.0423], ["Si", 0.6241, 0.8759, 0.0419], ["Si", 0.8687, 0.6274, 0.0439], ["Si", 0.9604, 0.2772, 0.9992], ["Si", 0.2681, 0.9848, 0.0022], ["Si", 0.9728, 0.7655, 0.9988], ["Si", 0.2617, 0.4825, 0.0025], ["Si", 0.4741, 0.2699, 0.0009], ["Si", 0.7696, 0.9764, 0.9969], ["Si", 0.4731, 0.7753, 0.9997], ["Si", 0.7619, 0.494, 0.9969], ["O", 0.7487, 0.4162, 0.8196], ["O", 0.7085, 0.0236, 0.9526], ["Hf", 0.8636, 0.5705, 0.8339], ["O", 0.478, 0.0225, 0.7904], ["Sc", 0.939, 0.5681, 0.5356], ["Hf", 0.3765, 0.0736, 0.8469], ["O", 0.0795, 0.4667, 0.572], ["O", 0.3296, 0.7873, 0.7015], ["O", 0.2318, 0.4379, 0.7898], ["O", 0.2894, 0.2484, 0.5499], ["Sc", 0.1702, 0.3719, 0.52], ["Sc", 0.1097, 0.0639, 0.8198], ["O", 0.5056, 0.7846, 0.5426], ["Sc", 0.1264, 0.1496, 0.9174], ["Sc", 0.6021, 0.6209, 0.9071], ["O", 0.5159, 0.4607, 0.9013], ["Sc", 0.351, 0.8645, 0.7636], ["Sc", 0.6035, 0.1141, 0.9129], ["O", 0.2239, 0.2921, 0.8929], ["Sc", 0.5914, 0.3544, 0.8565], ["O", 0.7863, 0.5283, 0.6504], ["Sc", 0.1741, 0.7843, 0.5448], ["Sc", 0.9004, 0.064, 0.6319], ["O", 0.5755, 0.0161, 0.6949], ["Sc", 0.1313, 0.3968, 0.7344], ["Sc", 0.8963, 0.2409, 0.7334], ["O", 0.2808, 0.6617, 0.5794], ["O", 0.8762, 0.3749, 0.4502], ["O", 0.2084, 0.7297, 0.4868], ["Sc", 0.6118, 0.6501, 0.5202], ["Hf", 0.6578, 0.165, 0.5403], ["O", 0.7889, 0.3929, 0.7289], ["O", 0.3795, 0.8808, 0.4586], ["O", 0.242, 0.6868, 0.7777], ["O", 0.4687, 0.2193, 0.8642], ["O", 0.0466, 0.5022, 0.4857], ["O", 0.2458, 0.9533, 0.5407], ["Sc", 0.6143, 0.4181, 0.7574], ["Hf", 0.1609, 0.6784, 0.7104], ["O", 0.2268, 0.5276, 0.9524], ["O", 0.3869, 0.8832, 0.6092], ["O", 0.441, 0.6895, 0.864], ["Hf", 0.4099, 0.9621, 0.6674], ["O", 0.2233, 0.5122, 0.6901], ["Sc", 0.4294, 0.9505, 0.5449], ["O", 0.3452, 0.1214, 0.6403], ["O", 0.3654, 0.3808, 0.4537], ["O", 0.2178, 0.7763, 0.9007], ["O", 0.0023, 0.2213, 0.954], ["O", 0.663, 0.6152, 0.7342], ["O", 0.2333, 0.9176, 0.8072], ["O", 0.9781, 0.4283, 0.8543], ["O", 0.5091, 0.7291, 0.95], ["O", 0.593, 0.5936, 0.5815], ["O", 0.5265, 0.349, 0.638], ["Sc", 0.155, 0.108, 0.521], ["Sc", 0.3904, 0.8201, 0.9075], ["Hf", 0.4537, 0.7099, 0.6036], ["O", 0.0382, 0.2787, 0.6949], ["O", 0.5167, 0.2186, 0.9544], ["O", 0.3241, 0.0183, 0.7221], ["Sc", 0.9048, 0.9043, 0.7426], ["O", 0.5529, 0.7873, 0.6603], ["Hf", 0.6327, 0.0717, 0.7565], ["O", 0.7153, 0.557, 0.9522], ["O", 0.8812, 0.8681, 0.4542], ["O", 0.0154, 0.2903, 0.7816], ["O", 0.0331, 0.9355, 0.6293], ["O", 0.5042, 0.4632, 0.8106], ["Hf", 0.122, 0.636, 0.9069], ["O", 0.5263, 0.5426, 0.4823], ["O", 0.5342, 0.0328, 0.4936], ["Sc", 0.3894, 0.4128, 0.6766], ["O", 0.2152, 0.0391, 0.8739], ["O", 0.5188, 0.0877, 0.5768], ["O", 0.0611, 0.8087, 0.7393], ["O", 0.4675, 0.4869, 0.7274], ["Hf", 0.8364, 0.5695, 0.7099], ["O", 0.7125, 0.6597, 0.8532], ["Sc", 0.0948, 0.7893, 0.8049], ["O", 0.2545, 0.1821, 0.8045], ["Sc", 0.6668, 0.7281, 0.7874], ["O", 0.8547, 0.7651, 0.6891], ["O", 0.203, 0.2215, 0.4731], ["O", 0.3687, 0.879, 0.982], ["Sc", 0.3427, 0.4112, 0.9157], ["O", 0.4824, 0.7295, 0.7731], ["O", 0.8751, 0.8734, 0.9841], ["Hf", 0.1388, 0.35, 0.837], ["O", 0.7799, 0.6785, 0.4926], ["O", 0.0188, 0.552, 0.7272], ["O", 0.7136, 0.8903, 0.7556], ["O", 0.0925, 0.6824, 0.6493], ["O", 0.4116, 0.5855, 0.649], ["O", 0.5451, 0.2372, 0.7503], ["Sc", 0.9428, 0.3057, 0.5773], ["O", 0.3648, 0.375, 0.9848], ["Sc", 0.3627, 0.1792, 0.7514], ["Sc", 0.8588, 0.2619, 0.8361], ["O", 0.8499, 0.6609, 0.7797], ["O", 0.7941, 0.9047, 0.6219], ["O", 0.4797, 0.975, 0.8882], ["O", 0.2459, 0.5179, 0.8671], ["O", 0.0378, 0.2549, 0.529], ["O", 0.2728, 0.3602, 0.6249], ["O", 0.8645, 0.3879, 0.9864], ["O", 0.7173, 0.2217, 0.8752], ["O", 0.7814, 0.1567, 0.7811], ["Sc", 0.4873, 0.6596, 0.7072], ["O", 0.5764, 0.3138, 0.5578], ["O", 0.9946, 0.7259, 0.5655], ["O", 0.8589, 0.0512, 0.6997], ["O", 0.0191, 0.693, 0.9556], ["O", 0.0328, 0.1882, 0.6162], ["O", 0.8237, 0.4514, 0.5628], ["Sc", 0.7037, 0.8789, 0.6765], ["O", 0.0162, 0.6749, 0.8526], ["O", 0.7995, 0.1721, 0.5831], ["O", 0.9808, 0.9419, 0.8005], ["O", 0.0401, 0.0112, 0.4876], ["O", 0.216, 0.0586, 0.9619], ["O", 0.0236, 0.1852, 0.8578], ["Hf", 0.9465, 0.786, 0.6266], ["Sc", 0.197, 0.5405, 0.6196], ["Sc", 0.6716, 0.4468, 0.606], ["O", 0.2786, 0.283, 0.71], ["Hf", 0.4234, 0.2454, 0.5944], ["O", 0.7283, 0.2123, 0.4844], ["Sc", 0.1794, 0.2201, 0.6543], ["Hf", 0.3621, 0.5797, 0.8159]]}, "definitions": "The barrier for holes is the channel's valence edge less the insulator's, and that for electrons is the insulator's conduction edge less the channel's. By our own rule, the glass's valence edge passes over one filled level for every 20 anions, which in oxides usually puts it 0.2 to 0.7 eV under the highest, and with nitrogen can put it further. Its conduction edge passes over up to as many empty levels that are spread over fewer than ten atoms.", "run_times": ["r²SCAN and HSE06 on the channel's crystal in our DFT code (8 atoms): 26 s on 16 vCPUs (Intel Xeon).", "melt, quench and vibrations of the glass with PET-MAD, 6 runs (106 atoms): 2,144 to 2,496 s each on 4 vCPUs (AMD EPYC).", "r²SCAN relaxation of the glass in our DFT code, 6 runs (106 atoms): 123 to 432 s each on 16 vCPUs (AMD EPYC).", "levels of the glass in our DFT code, once with HSE06 and twice with dielectric-dependent PBE0, 6 runs (106 atoms): 331 to 593 s each on 16 vCPUs (AMD EPYC).", "melt and quench of the insulator on the channel with PET-MAD, 10 runs (218 atoms): 603 to 1,616 s each on 16 vCPUs (AMD EPYC, Intel Xeon).", "r²SCAN relaxation of the stack in our DFT code, 10 runs (218 atoms): 156 to 332 s each on 16 vCPUs (AMD EPYC, Intel Xeon)."]}